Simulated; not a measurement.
{"formula": "SrCr2O7", "space_group": "P4_2/nmc", "property": "band gap under pressure", "method": {"name": "r²SCAN, from cells of slightly less and more volume with the shape and atoms relaxed, at 0 K", "program": "dft", "known_error": "In our tests of r²SCAN on nine mostly stiff crystals without moments, the gap's dE/d ln V was on average 1.0 eV from the measured one and its dE/dP 7 meV per GPa, though a soft crystal's error per GPa can be many times that."}, "notes": ["The remaining notes are on the crystal's structure and ground state.", "In a chromate or an alkali metal's vanadate, the gap in r²SCAN can be too wide, as four were by 15 to 23% in our tests."], "caution": "Some of these results are doubtful; see the notes after them.", "structure": {"origin_choice": 2, "cell": {"a": 11.153, "c": 9.598}, "sites": [["Sr", "8f", 0.0509, 0.9491, 0.25], ["Cr", "8g", 0.25, 0.1115, 0.517], ["Cr", "8g", 0.25, 0.6005, 0.9471], ["O", "4c", 0.75, 0.25, 0.1064], ["O", "4d", 0.25, 0.25, 0.4302], ["O", "8g", 0.25, 0.0059, 0.3988], ["O", "8g", 0.25, 0.5983, 0.1172], ["O", "16h", 0.0356, 0.6319, 0.6101], ["O", "16h", 0.1053, 0.1336, 0.1134]], "relaxed_in": "r²SCAN", "starting_structure": "a measured one from the Crystallography Open Database"}, "values": {"gap_slope_with_pressure_meV_per_GPa": -22.5, "gap_slope_with_log_volume_eV": 0.95, "least_direct_gap_slope_with_log_volume_eV": 0.46, "hydrostatic_bulk_modulus_GPa": 42.1}, "ground_state": {"method": "r²SCAN", "program": "dft", "energy_above_hull_meV_per_atom": 0, "band_gap_eV": 2.79, "magnetic_order": "none"}, "notes_on_the_results": {"notes": ["With 2% less and more volume (steps of 0.02 in ln V), and the shape and atoms relaxed, the pressure changes by +0.89 and −0.80 GPa, which is a bulk modulus of 42.1 GPa. Each 1% of volume changes a by 0.26% and c by 0.49%.", "The r²SCAN gap changes by −19 meV when squeezed and by +18 meV when stretched, so dE/d ln V is 0.95 eV and dE/dP is −22.5 meV per GPa.", "The least direct gap changes by −11 meV when squeezed and by +8 meV when stretched, so its dE/d ln V is 0.46 eV and its dE/dP is −10.8 meV per GPa.", "Its elastic constants didn't settle whether the structure is mechanically stable, and these results are for it with its symmetry kept.", "A slope of under 1 eV in the volume is within the method's error, so even its sign is unsure."]}, "run_times": {"this_property": ["r²SCAN relaxation in a fixed cell, 5 runs (80 atoms, 36 k-points): from 42 s (2 steps) to 88 s (6 steps) on 16 vCPUs (AMD EPYC), summing to 5.2 min.", "r²SCAN single point with band energies, 3 runs (80 atoms, 8 k-points): from 55 s (bands at 40 k-points) to 87 s (bands at 41 k-points) on 16 vCPUs (AMD EPYC), summing to 3.5 min.", "Together these used 2.3 vCPU-hours."]}}